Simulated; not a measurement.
{"series": "Capture at the levels of Pt_Ge in germanium", "what_changes": "the charge", "about": "These values are gathered from the members' own records, and the series may have further members that aren't given here. A pair of members is compared in the methods that have both. The methods disagree on it if two put it in opposite orders, each by more than any stated margin, and it's otherwise too close to tell if one is within that margin. Signs are counted likewise. A percentage is null where the mean size is within the margin. Agreement between methods doesn't show that they're right.", "quantities": [{"quantity": "the level above the valence band, in eV", "methods_and_checks": ["DFT, in supercells of 120 to 224 sites, with the screened hybrid HSE06, r²SCAN with 1/ε∞ of exact exchange (DD-r²SCAN), the middle-range hybrid HISS and plain r²SCAN. Each has its own band edges and its own curves, along the line between the two charges' minima. A small v is a vacancy. HSE06's levels passed their lab check, missing 55 measured ones, mostly in Si, Ge and GaN, by 0.13 eV on average (10% of the gap), while HISS's and r²SCAN's failed it. HSE06's differences within a host missed by 0.14 eV, nearly their own mean size, its only three in oxides were about 0.4 eV too shallow, and no gate oxide or silicon nitride was checked."], "members": [{"member": "(+1/0)", "note": "Its own record has further notes. It's outside the gap in r²SCAN.", "DD-r²SCAN": 0.07, "r²SCAN": 0.0}, {"member": "(0/-1)", "note": "Its own record has further notes.", "HSE06": 0.48, "DD-r²SCAN": 0.46, "HISS": 0.57}, {"member": "(-1/-2)", "note": "Its own record has further notes. It's outside the gap in r²SCAN.", "HSE06": 0.68, "HISS": 0.85, "r²SCAN": 0.57}]}, {"quantity": "the mean of the two charges' relaxation energies, in eV", "methods_and_checks": ["DFT, in supercells of 120 to 224 sites, with the screened hybrid HSE06, r²SCAN with 1/ε∞ of exact exchange (DD-r²SCAN), the middle-range hybrid HISS and plain r²SCAN. Each has its own band edges and its own curves, along the line between the two charges' minima. A small v is a vacancy. These missed their lab check: 20 in HSE06, mostly in GaN, were too large by 0.17 eV on average (53% of their mean), as an offset and not a factor, though changes within a host were good to 28%."], "members": [{"member": "(+1/0)", "note": "Its own record has further notes."}, {"member": "(0/-1)", "note": "Its own record has further notes."}, {"member": "(-1/-2)", "note": "Its own record has further notes."}]}, {"quantity": "the classical barrier to capturing an electron, in eV, where the level is in the gap and the curves give one under 2.5", "methods_and_checks": ["DFT, in supercells of 120 to 224 sites, with the screened hybrid HSE06, r²SCAN with 1/ε∞ of exact exchange (DD-r²SCAN), the middle-range hybrid HISS and plain r²SCAN. Each has its own band edges and its own curves, along the line between the two charges' minima. A small v is a vacancy. These missed their lab check: half of 16 in HSE06 were 0.12 to 2.3 eV where the measured activation energy is under 0.09, so a high one doesn't show that the real capture is slow."], "members": [{"member": "(+1/0)", "note": "Its own record has further notes. HSE06's rests on an extended curve."}, {"member": "(0/-1)", "note": "Its own record has further notes. HSE06's, DD-r²SCAN's and HISS's rest on an extended curve."}, {"member": "(-1/-2)", "note": "Its own record has further notes.", "HSE06": 0.0, "DD-r²SCAN": 0.01, "HISS": 0.02}]}, {"quantity": "the classical barrier to capturing a hole, in eV, where the level is in the gap and the curves give one under 2.5", "methods_and_checks": ["DFT, in supercells of 120 to 224 sites, with the screened hybrid HSE06, r²SCAN with 1/ε∞ of exact exchange (DD-r²SCAN), the middle-range hybrid HISS and plain r²SCAN. Each has its own band edges and its own curves, along the line between the two charges' minima. A small v is a vacancy. These missed their lab check: half of 16 in HSE06 were 0.12 to 2.3 eV where the measured activation energy is under 0.09, so a high one doesn't show that the real capture is slow."], "members": [{"member": "(+1/0)", "note": "Its own record has further notes. HISS's rests on an extended curve.", "HSE06": 0.01, "DD-r²SCAN": 0.0, "HISS": 0.0}, {"member": "(0/-1)", "note": "Its own record has further notes. HSE06's is not found, as the level stops moving."}, {"member": "(-1/-2)", "note": "Its own record has further notes. HSE06's, DD-r²SCAN's and HISS's rest on an extended curve."}]}]}